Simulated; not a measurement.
{"formula": "Ca2Eu2BiAsO", "space_group": "I4mm", "property": "magnetic ground state among collinear orders", "method": {"name": "r²SCAN+rVV10", "program": "dft", "known_error": "On compounds whose moments are Eu's in our tests, it told rightly whether a magnet has a net moment or is an antiferromagnet in 40 of 65, gave a net moment to 25 of the 51 antiferromagnets, and gave moments to all 6 that have no magnetic order. Its competing phases and elements may have used any of our builds. Put on one zero, their energies agreed within 0.13 meV per atom in nine of ten, but about one magnetic run in fifty ended in another state."}, "notes": ["The moments are spins alone, and a site's is that within a sphere whose radius is about 0.4 of its atom's shortest bond.", "A label such as Eu1 counts that element's sites, in the structure's order.", "The values with spin–orbit coupling rest on a further run, with no atom moved and the spins started along c. All the others leave it out.", "The polarisation is averaged over about 0.1 eV.", "r²SCAN can make the volume of a compound of divalent Eu 5% too small."], "caution": "Some of these results are doubtful; see the notes after them.", "structure": {"cell": {"a": 4.641, "c": 16.614}, "sites": [["Ca", "4b", 0, 0.5, 0], ["Eu", "2a", 0, 0, 0.158], ["Eu", "2a", 0, 0, 0.8131], ["Bi", "2a", 0, 0, 0.3583], ["As", "2a", 0, 0, 0.6268], ["O", "2a", 0, 0, 0.0096]], "relaxed_in": "r²SCAN+rVV10", "starting_structure": "a calculated one from the Open Quantum Materials Database"}, "values": {"magnetic_order": "ferromagnetic", "kind_of_order_is_decided_in_this_method": false, "net_moment_μB_per_formula_unit": 14.0, "magnetisation_T": 0.91, "site_moments_μB": {"Eu1": 6.69, "Eu2": 6.88, "Bi": -0.06, "As": -0.07}, "spin_polarisation_at_fermi_level_percent": 100, "whole_band_gap_of_the_insulating_spin_eV": 1.19, "with_spin_orbit": {"sizes_of_spin_moments_μB": {"Eu": {"from": 6.66, "to": 6.85}}, "net_spin_moment_μB_per_formula_unit": 13.96}, "without_it_on_the_same_k_points": {"sizes_of_spin_moments_μB": {"Eu": {"from": 6.69, "to": 6.88}}, "net_spin_moment_μB_per_formula_unit": 14.0}, "list_of_orders": [{"order": "parallel spins", "energy_meV_per_magnetic_atom": 0}, {"order": "spins opposed in none of the Eu1–Eu2 pairs at 4.17 Å, none of the Eu1–Eu1 pairs at 4.64 Å and all of the Eu1–Eu2 pairs at 5.73 Å", "energy_meV_per_magnetic_atom": 0.4}, {"order": "spins opposed in 1/4 of the Eu1–Eu2 pairs at 4.17 Å, half of the Eu1–Eu1 pairs at 4.64 Å and none of the Eu1–Eu2 pairs at 5.73 Å", "energy_meV_per_magnetic_atom": 8.3}]}, "ground_state": {"method": "r²SCAN+rVV10", "program": "dft", "energy_above_hull_meV_per_atom": 11}, "notes_on_the_results": {"notes": ["By their coarse meshes of k-points, the list's energies can be several meV off.", "The magnetic order is undecided, since the lowest states are too close to rank with confidence. One of them has opposed spins and no net moment, and the values are for another. The pairs that O bridges at over 140° are Eu–O–Eu at 5.73 Å (180°).", "This is the lowest state found from 11 collinear starts. The list's distances and energies, per Eu, are from rougher runs with fewer k-points, on the structure relaxed from parallel spins. With the full k-points, and relaxed only where that promised a gain, the best other state lies 0.5 meV per Eu higher. The list leaves out further states, from +9.8 up.", "It is a half-metal, with its gap in the minority spin. r²SCAN puts europium's filled 4f states too high, which often closes a gap, and then makes its magnetic order and spin polarisation unreliable. In that functional the crystal's electrons nearly fill whole bands, so the real one may well be a semiconductor.", "Spin–orbit coupling takes the ground state's density of states at the Fermi level from 0.08 to 0.11 per eV per atom.", "r²SCAN+rVV10 can choose the wrong magnetic order in a metal."]}}